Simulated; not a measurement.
{"formula": "Fr2KEuBr6", "space_group": "Fm-3m", "property": "refractive index and optical absorption", "method": {"name": "r²SCAN+rVV10 by independent particles, moved to HSE06's gap, without excitons, local fields, phonons or spin–orbit coupling", "program": "dft", "known_error": "We have no test on magnets, and in our tests on 54 other crystals with direct gaps over 1.2 eV, it missed the refractive index measured below the gap by 3% on average."}, "notes": ["Spin–orbit coupling, which is left out, splits a partly filled f shell, and may change the gap and this spectrum markedly.", "The onsets share the error of HSE06's gap. We have no test on trivalent europium, whose empty 4f level may set the gap, and in our tests on three chalcogenides of divalent europium, whose gaps start from 4f levels, HSE06 was 1 to 1.5 eV narrower than the measured gap.", "The remaining notes are on the crystal's structure and ground state.", "Nearly all the compounds of Fr from which the hull is built are copies of like elements' compounds, so a missing competing phase is likelier than usual.", "r²SCAN puts Eu's filled 4f levels too high, which narrows the gap of a compound of divalent Eu or closes it, and its volume can be 5% too small. It also binds trivalent Eu too weakly, by about 0.6 eV for each Eu atom beyond its usual error, in our test against measurement.", "Beside the open 4f shell of trivalent Ce, Eu or Yb, the gap in r²SCAN+rVV10 usually opens at the 4f levels, and was 4 to 8 times too narrow in our tests on five oxides.", "r²SCAN+rVV10 can choose the wrong magnetic order, or give one to a crystal that really has none."], "caution": "Some of these results are doubtful; see the notes after them.", "values": {"refractive_index_at_long_wavelengths": 1.76, "electronic_permittivity": 3.1, "refractive_index_at_589_nm": 1.44, "abbe_number": null, "onset_of_direct_absorption_at_1_per_μm_eV": 1.82, "onset_above_band_gap_eV": 0.08, "onset_of_direct_absorption_at_10_per_μm_eV": 1.99, "direct_absorption_at_589_nm_per_μm": 11, "efficiency_of_an_ideal_solar_cell_0.5_μm_thick_by_direct_absorption_percent": 23.0}, "structure": {"cell": {"a": 11.761}, "sites": [["Fr", "8c", 0.25, 0.25, 0.25], ["K", "4a", 0, 0, 0], ["Eu", "4b", 0.5, 0.5, 0.5], ["Br", "24e", 0.2602, 0, 0]], "relaxed_in": "r²SCAN+rVV10", "starting_structure": "a guess, made by putting other elements into another crystal's structure, with its cell estimated from like compounds, by learned potentials and a fit to DFT's volumes"}, "ground_state": {"method": "r²SCAN+rVV10", "program": "dft", "energy_above_hull_meV_per_atom": 19, "magnetic_order": "ferromagnetic", "kind_of_order_is_decided_in_this_method": false}, "notes_on_the_results": {"notes": ["Every transition is moved up by 1.42 eV, which makes the least direct gap 1.82 eV, as in HSE06. The band gap in HSE06 is 1.75 eV, and without phonons nothing is absorbed between the two.", "The transition across r²SCAN+rVV10's least direct gap, at L, is forbidden or nearly so: its Kane energy 2|p|²/m is under 0.01 eV. No transition at that point up to 3.0 eV higher has a mean Kane energy of 1 eV.", "The polarisations' onsets lie close together: their spread, from where one reaches 1 per μm to where all do, is 0.02 eV.", "Up to 9 eV, the mean ε₂, smoothed by 0.1 eV, has peaks of 1.6 at 2.0 eV, 0.89 at 3.4 eV, 0.43 at 3.9 eV and 2.7 at 7.8 eV.", "Light of 589 nm lies above the direct gap, so the index there is the real part of a complex one, which we haven't tested and which can change fast with the wavelength. The mean index doesn't rise from 656 nm to 486, where it is 2.12 and 1.77, so it has no Abbe number.", "Sunlight (AM1.5G) offers 21.1 mA/cm² above the band gap of 1.75 eV, of which a film 500 nm thick on a mirror, with no reflection at its front, absorbs 17.3 by direct transitions. With only the radiative loss of a perfect absorber with that gap, a film's efficiency would be 23.0%. That is as uncertain as the absorption near the edge.", "The shift exceeds the gap that it corrects, so the strength of the absorption near the edge is uncertain. Where that absorption is strong, the index is uncertain too, even at long wavelengths. In a magnet one shift for all transitions is crude, and those within an ion's own shell, which colour many such crystals, are missing. Its magnetic order, with its orbitals, has less symmetry than the given structure, and so adds to any difference between polarisations. Domains, or warmth, would average that part out. r²SCAN+rVV10 misplaces the f levels of Eu, so the transitions from or to them are unreliable.", "The order of its spins splits polarisations that the given structure makes alike, so the spread of the onsets is unsure, and the birefringence may owe something to that order.", "The remaining notes are on the crystal's structure and ground state.", "Its Eu has a moment of about 6 μB, which marks it as trivalent, or nearly so. The real trivalent ion has no moment in its ground state, since its orbital moment, which is left out here, cancels its spin. r²SCAN+rVV10 also puts its one empty majority-spin 4f level at or just above the Fermi level, which closes any real gap or makes it far too narrow.", "The magnetic order is undecided, since the lowest states are too close to rank with confidence. The spins lie 8.3 Å or more apart and hardly couple, so they would be paramagnetic at all but the lowest temperatures.", "A distortion to a lower symmetry strains the crystal by up to 1.4% and shifts atoms by up to 0.02 Å, which is averaged out in the structure that is given."]}, "run_times": {"this_property": ["HSE06 single point with band energies (10 atoms, 16 k-points, bands at 2 k-points, spin-polarised): 16 s on 32 vCPUs (AMD EPYC).", "r²SCAN+rVV10 single point with independent-particle optics, 2 runs (10 atoms, 98 k-points, spin-polarised): 48 s (1 k-point for the optics, 27 empty bands) and 6.0 min (80 empty bands, k·p interpolation between the k-points) on 16 vCPUs (Intel Xeon).", "Together these used 1.9 vCPU-hours."]}}